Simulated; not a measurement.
{"material": "amorphous Sr₀.₆Nd₀.₄O₁.₂ on 4H-SiC", "family": "amorphous insulators on GaN and silicon carbide", "design": {"channel": "4H-SiC", "host": "Sr", "guest": "Nd", "share": 0.4, "nitrogen": 0}, "what": "one periodic stack of amorphous Sr₀.₆Nd₀.₄O₁.₂ and 4H-SiC(0001), with two interfaces", "formula": "Nd16Sr24C120H24O60Si120", "method": "Quenched from the melt with the learned potential PET-MAD, and partly relaxed in r²SCAN (our DFT code) with the channel's inner planes held. The barriers use this stack's line-up, HSE06 edges for the channel, and dielectric-dependent PBE0 edges for the vibrating glass. The channel is two mirrored halves, whose backs are capped with hydrogen and face each other across a gap.", "check_against_measurements": {"summary": "Barriers for holes were compared with 18 photoemission values from three groups, mostly of simple oxides on GaN. A change of insulator within one group's values was 0.63 eV off, against 1.03 eV for predicting no change, but among the metal oxides alone it was hardly better than predicting no change. Barriers for electrons failed the same check (1.6 eV off, no better than no change), and oxynitrides, the interface's own dipole and the other properties are unchecked.", "properties": {"barrier for holes": {"bar": "missed, with an error in a change of 0.63 eV, where 0.5 was allowed and predicting no change gives 1.03", "least_change_taken_as_resolved": "0.65 eV"}}, "failed": {"barrier for electrons": "an error in a change of 1.63 eV, against a bar of 0.50 and 1.60 for predicting no change"}}, "known_limit": "Against 12 measured cases on GaN and SiC, ten of this method's conduction edges were within about 0.8 eV, as often high as low. MgO's was about 3 eV too low, and that of an oxide of Al and Ti 1.5 eV too high. So a change in the barrier for electrons between insulators was no better than predicting none. Where our DFT code holds a lanthanide's 4f shell in the core, it uses pslibrary's PAW files with an added f projector. That projector was set by agreement with VASP, so a repeat in VASP isn't wholly independent.", "caveats": ["The learned potential treated Nd as La. DFT has Nd with its 4f shell in the core, so the edges leave out any 4f levels.", "By our own rule, a cell is partly crystallised if its cations' strongest Bragg peak is over half a perfect crystal's. Glassy ones have 0.15 to 0.4 of it, and some lie between.", "The hybrid's gaps of these glasses can miss those of real films by about 2 eV either way. Silica's is 9.9 eV against a measured 8.9 (Afanas'ev and Stesmans, 2000), and MgO's barriers on GaN are 2.3 eV for holes and 0.1 for electrons, against a measured 1.2 and 2.8 (Supardan and colleagues, 2019)."], "quench_ps": 13.8, "partly_crystallised": false, "strongest_bragg_peak_of_the_cations": 0.499, "barriers_ev": {"electrons": -0.089, "holes": 1.431}, "r2scan_gap_at_one_k_point_ev": 0.137, "largest_force_left_ev_angstrom": 0.321, "structure_from_learned_potential": {"lattice_angstrom": [[9.228, 5.328, 0.0], [-9.228, 5.328, 0.0], [0.0, 0.0, 48.852]], "sites_fractional": [["Si", 0.0033, 0.4969, 0.5624], ["Si", 0.1671, 0.834, 0.5629], ["Si", 0.9948, 0.9926, 0.5612], ["Si", 0.1579, 0.3184, 0.5608], ["Si", 0.3323, 0.6669, 0.5622], ["Si", 0.3336, 0.1648, 0.5619], ["Si", 0.5001, 0.5015, 0.5645], ["Si", 0.6634, 0.8431, 0.5616], ["Si", 0.5002, 0.0029, 0.5621], ["Si", 0.6744, 0.3357, 0.5631], ["Si", 0.8371, 0.6629, 0.562], ["Si", 0.8351, 0.1666, 0.549], ["C", 0.1663, 0.6663, 0.5492], ["C", 0.3338, 0.9998, 0.5487], ["C", 0.1645, 0.1587, 0.5479], ["C", 0.3295, 0.4947, 0.5503], ["C", 0.4963, 0.8342, 0.5482], ["C", 0.5036, 0.3351, 0.5503], ["C", 0.6672, 0.6703, 0.5508], ["C", 0.8337, 0.9984, 0.5467], ["C", 0.6672, 0.1671, 0.5477], ["C", 0.8367, 0.4979, 0.5485], ["C", 0.0, 0.8305, 0.5484], ["C", 0.0025, 0.3338, 0.5467], ["Si", 0.1665, 0.6673, 0.5102], ["Si", 0.3327, 0.9993, 0.51], ["Si", 0.1669, 0.165, 0.5095], ["Si", 0.3332, 0.499, 0.5105], ["Si", 0.4983, 0.8328, 0.5097], ["Si", 0.5009, 0.3345, 0.5106], ["Si", 0.6661, 0.6668, 0.5107], ["Si", 0.8334, 0.9982, 0.508], ["Si", 0.6652, 0.1669, 0.5084], ["Si", 0.834, 0.5002, 0.5099], ["Si", 0.0006, 0.8327, 0.5098], ["Si", 0.0019, 0.3352, 0.508], ["C", 0.1667, 0.5, 0.4966], ["C", 0.3333, 0.8333, 0.4966], ["C", 0.1667, 1.0, 0.4966], ["C", 0.3333, 0.3333, 0.4966], ["C", 0.5, 0.6667, 0.4966], ["C", 0.5, 0.1667, 0.4966], ["C", 0.6667, 0.5, 0.4966], ["C", 0.8333, 0.8333, 0.4966], ["C", 0.6667, 1.0, 0.4966], ["C", 0.8333, 0.3333, 0.4966], ["C", 0.0, 0.6667, 0.4966], ["C", 0.0, 0.1667, 0.4966], ["Si", 0.1667, 0.5, 0.4579], ["Si", 0.3333, 0.8333, 0.4579], ["Si", 0.1667, 1.0, 0.4579], ["Si", 0.3333, 0.3333, 0.4579], ["Si", 0.5, 0.6667, 0.4579], ["Si", 0.5, 0.1667, 0.4579], ["Si", 0.6667, 0.5, 0.4579], ["Si", 0.8333, 0.8333, 0.4579], ["Si", 0.6667, 1.0, 0.4579], ["Si", 0.8333, 0.3333, 0.4579], ["Si", 0.0, 0.6667, 0.4579], ["Si", 0.0, 0.1667, 0.4579], ["C", 0.1667, 0.6667, 0.445], ["C", 0.3333, 0.0, 0.445], ["C", 0.1667, 0.1667, 0.445], ["C", 0.3333, 0.5, 0.445], ["C", 0.5, 0.8333, 0.445], ["C", 0.5, 0.3333, 0.445], ["C", 0.6667, 0.6667, 0.445], ["C", 0.8333, 0.0, 0.445], ["C", 0.6667, 0.1667, 0.445], ["C", 0.8333, 0.5, 0.445], ["C", 0.0, 0.8333, 0.445], ["C", 0.0, 0.3333, 0.445], ["Si", 0.1667, 0.6667, 0.4063], ["Si", 0.3333, 0.0, 0.4063], ["Si", 0.1667, 0.1667, 0.4063], ["Si", 0.3333, 0.5, 0.4063], ["Si", 0.5, 0.8333, 0.4063], ["Si", 0.5, 0.3333, 0.4063], ["Si", 0.6667, 0.6667, 0.4063], ["Si", 0.8333, 0.0, 0.4063], ["Si", 0.6667, 0.1667, 0.4063], ["Si", 0.8333, 0.5, 0.4063], ["Si", 0.0, 0.8333, 0.4063], ["Si", 0.0, 0.3333, 0.4063], ["C", 1.0, 0.5, 0.3936], ["C", 0.1667, 0.8333, 0.3936], ["C", 0.0, 0.0, 0.3936], ["C", 0.1667, 0.3333, 0.3936], ["C", 0.3333, 0.6667, 0.3936], ["C", 0.3333, 0.1667, 0.3936], ["C", 0.5, 0.5, 0.3936], ["C", 0.6667, 0.8333, 0.3936], ["C", 0.5, 1.0, 0.3936], ["C", 0.6667, 0.3333, 0.3936], ["C", 0.8333, 0.6667, 0.3936], ["C", 0.8333, 0.1667, 0.3936], ["Si", 1.0, 0.5, 0.3548], ["Si", 0.1667, 0.8333, 0.3548], ["Si", 0.0, 0.0, 0.3548], ["Si", 0.1667, 0.3333, 0.3548], ["Si", 0.3333, 0.6667, 0.3548], ["Si", 0.3333, 0.1667, 0.3548], ["Si", 0.5, 0.5, 0.3548], ["Si", 0.6667, 0.8333, 0.3548], ["Si", 0.5, 1.0, 0.3548], ["Si", 0.6667, 0.3333, 0.3548], ["Si", 0.8333, 0.6667, 0.3548], ["Si", 0.8333, 0.1667, 0.3548], ["C", 0.1667, 0.6667, 0.3419], ["C", 0.3333, 0.0, 0.3419], ["C", 0.1667, 0.1667, 0.3419], ["C", 0.3333, 0.5, 0.3419], ["C", 0.5, 0.8333, 0.3419], ["C", 0.5, 0.3333, 0.3419], ["C", 0.6667, 0.6667, 0.3419], ["C", 0.8333, 0.0, 0.3419], ["C", 0.6667, 0.1667, 0.3419], ["C", 0.8333, 0.5, 0.3419], ["C", 0.0, 0.8333, 0.3419], ["C", 0.0, 0.3333, 0.3419], ["H", 0.1667, 0.6667, 0.32], ["H", 0.3333, 0.0, 0.32], ["H", 0.1667, 0.1667, 0.32], ["H", 0.3333, 0.5, 0.32], ["H", 0.5, 0.8333, 0.32], ["H", 0.5, 0.3333, 0.32], ["H", 0.6667, 0.6667, 0.32], ["H", 0.8333, 0.0, 0.32], ["H", 0.6667, 0.1667, 0.32], ["H", 0.8333, 0.5, 0.32], ["H", 0.0, 0.8333, 0.32], ["H", 0.0, 0.3333, 0.32], ["Si", 0.9993, 0.5035, 0.0089], ["Si", 0.1644, 0.8372, 0.9994], ["Si", 0.0006, 0.0013, 1.0], ["Si", 0.1705, 0.336, 0.0093], ["Si", 0.3201, 0.6582, 0.9992], ["Si", 0.3371, 0.1749, 0.9979], ["Si", 0.5011, 0.5058, 0.9984], ["Si", 0.6687, 0.8353, 0.9986], ["Si", 0.4979, 0.9978, 0.9966], ["Si", 0.6683, 0.3315, 0.9979], ["Si", 0.8339, 0.6688, 0.9979], ["Si", 0.8399, 0.168, 0.9988], ["C", 0.1651, 0.6708, 0.0143], ["C", 0.3344, 0.0042, 0.0113], ["C", 0.1683, 0.1681, 0.0136], ["C", 0.3353, 0.5031, 0.014], ["C", 0.4941, 0.8287, 0.0107], ["C", 0.5037, 0.338, 0.0116], ["C", 0.6684, 0.6686, 0.0122], ["C", 0.8346, 0.0021, 0.0129], ["C", 0.6682, 0.1646, 0.0111], ["C", 0.8308, 0.5001, 0.0128], ["C", 0.9984, 0.8338, 0.0128], ["C", 0.002, 0.3365, 0.014], ["Si", 0.1675, 0.6689, 0.0527], ["Si", 0.3343, 0.0015, 0.0505], ["Si", 0.1674, 0.1659, 0.0525], ["Si", 0.3354, 0.5017, 0.0526], ["Si", 0.4992, 0.833, 0.0503], ["Si", 0.501, 0.3338, 0.0506], ["Si", 0.6675, 0.6674, 0.0508], ["Si", 0.8324, 0.9994, 0.0512], ["Si", 0.6657, 0.165, 0.0504], ["Si", 0.8317, 0.5004, 0.0521], ["Si", 0.999, 0.8333, 0.0512], ["Si", 0.9993, 0.3328, 0.0534], ["C", 0.1667, 0.5, 0.0643], ["C", 0.3333, 0.8333, 0.0643], ["C", 0.1667, 1.0, 0.0643], ["C", 0.3333, 0.3333, 0.0643], ["C", 0.5, 0.6667, 0.0643], ["C", 0.5, 0.1667, 0.0643], ["C", 0.6667, 0.5, 0.0643], ["C", 0.8333, 0.8333, 0.0643], ["C", 0.6667, 1.0, 0.0643], ["C", 0.8333, 0.3333, 0.0643], ["C", 0.0, 0.6667, 0.0643], ["C", 0.0, 0.1667, 0.0643], ["Si", 0.1667, 0.5, 0.1031], ["Si", 0.3333, 0.8333, 0.1031], ["Si", 0.1667, 1.0, 0.1031], ["Si", 0.3333, 0.3333, 0.1031], ["Si", 0.5, 0.6667, 0.1031], ["Si", 0.5, 0.1667, 0.1031], ["Si", 0.6667, 0.5, 0.1031], ["Si", 0.8333, 0.8333, 0.1031], ["Si", 0.6667, 1.0, 0.1031], ["Si", 0.8333, 0.3333, 0.1031], ["Si", 0.0, 0.6667, 0.1031], ["Si", 0.0, 0.1667, 0.1031], ["C", 0.1667, 0.6667, 0.116], ["C", 0.3333, 0.0, 0.116], ["C", 0.1667, 0.1667, 0.116], ["C", 0.3333, 0.5, 0.116], ["C", 0.5, 0.8333, 0.116], ["C", 0.5, 0.3333, 0.116], ["C", 0.6667, 0.6667, 0.116], ["C", 0.8333, 0.0, 0.116], ["C", 0.6667, 0.1667, 0.116], ["C", 0.8333, 0.5, 0.116], ["C", 0.0, 0.8333, 0.116], ["C", 0.0, 0.3333, 0.116], ["Si", 0.1667, 0.6667, 0.1546], ["Si", 0.3333, 0.0, 0.1546], ["Si", 0.1667, 0.1667, 0.1546], ["Si", 0.3333, 0.5, 0.1546], ["Si", 0.5, 0.8333, 0.1546], ["Si", 0.5, 0.3333, 0.1546], ["Si", 0.6667, 0.6667, 0.1546], ["Si", 0.8333, 0.0, 0.1546], ["Si", 0.6667, 0.1667, 0.1546], ["Si", 0.8333, 0.5, 0.1546], ["Si", 0.0, 0.8333, 0.1546], ["Si", 0.0, 0.3333, 0.1546], ["C", 1.0, 0.5, 0.1674], ["C", 0.1667, 0.8333, 0.1674], ["C", 0.0, 0.0, 0.1674], ["C", 0.1667, 0.3333, 0.1674], ["C", 0.3333, 0.6667, 0.1674], ["C", 0.3333, 0.1667, 0.1674], ["C", 0.5, 0.5, 0.1674], ["C", 0.6667, 0.8333, 0.1674], ["C", 0.5, 1.0, 0.1674], ["C", 0.6667, 0.3333, 0.1674], ["C", 0.8333, 0.6667, 0.1674], ["C", 0.8333, 0.1667, 0.1674], ["Si", 1.0, 0.5, 0.2062], ["Si", 0.1667, 0.8333, 0.2062], ["Si", 0.0, 0.0, 0.2062], ["Si", 0.1667, 0.3333, 0.2062], ["Si", 0.3333, 0.6667, 0.2062], ["Si", 0.3333, 0.1667, 0.2062], ["Si", 0.5, 0.5, 0.2062], ["Si", 0.6667, 0.8333, 0.2062], ["Si", 0.5, 1.0, 0.2062], ["Si", 0.6667, 0.3333, 0.2062], ["Si", 0.8333, 0.6667, 0.2062], ["Si", 0.8333, 0.1667, 0.2062], ["C", 0.1667, 0.6667, 0.2191], ["C", 0.3333, 0.0, 0.2191], ["C", 0.1667, 0.1667, 0.2191], ["C", 0.3333, 0.5, 0.2191], ["C", 0.5, 0.8333, 0.2191], ["C", 0.5, 0.3333, 0.2191], ["C", 0.6667, 0.6667, 0.2191], ["C", 0.8333, 0.0, 0.2191], ["C", 0.6667, 0.1667, 0.2191], ["C", 0.8333, 0.5, 0.2191], ["C", 0.0, 0.8333, 0.2191], ["C", 0.0, 0.3333, 0.2191], ["H", 0.1667, 0.6667, 0.241], ["H", 0.3333, 0.0, 0.241], ["H", 0.1667, 0.1667, 0.241], ["H", 0.3333, 0.5, 0.241], ["H", 0.5, 0.8333, 0.241], ["H", 0.5, 0.3333, 0.241], ["H", 0.6667, 0.6667, 0.241], ["H", 0.8333, 0.0, 0.241], ["H", 0.6667, 0.1667, 0.241], ["H", 0.8333, 0.5, 0.241], ["H", 0.0, 0.8333, 0.241], ["H", 0.0, 0.3333, 0.241], ["O", 0.6347, 0.5812, 0.8419], ["O", 0.9904, 0.1982, 0.7861], ["Nd", 0.6735, 0.8075, 0.6845], ["O", 0.3644, 0.315, 0.7934], ["Sr", 0.2932, 0.003, 0.9349], ["O", 0.0832, 0.5424, 0.7725], ["O", 0.8363, 0.6581, 0.9649], ["O", 0.4016, 0.6062, 0.7675], ["O", 0.5691, 0.2775, 0.6733], ["O", 0.6915, 0.327, 0.5959], ["O", 0.5452, 0.3473, 0.7348], ["O", 0.5887, 0.5755, 0.6961], ["O", 0.1951, 0.8791, 0.6562], ["O", 0.6585, 0.931, 0.7216], ["Nd", 0.0517, 0.8874, 0.6931], ["O", 0.1076, 0.4916, 0.6553], ["O", 0.2611, 0.8287, 0.7288], ["O", 0.8092, 0.276, 0.7063], ["Nd", 0.2268, 0.667, 0.6913], ["O", 0.8458, 0.6518, 0.595], ["Nd", 0.141, 0.037, 0.626], ["O", 0.3259, 0.1611, 0.5954], ["O", 0.0325, 0.3616, 0.9091], ["Sr", 0.5143, 0.3199, 0.6255], ["O", 0.9666, 0.9741, 0.5942], ["Sr", 0.3305, 0.2284, 0.8761], ["Nd", 0.6005, 0.086, 0.6887], ["Sr", 0.6293, 0.6288, 0.7498], ["O", 0.2016, 0.4481, 0.7113], ["O", 0.2017, 0.7436, 0.9059], ["Sr", 0.0519, 0.5979, 0.9422], ["Nd", 0.9978, 0.2671, 0.6836], ["O", 0.0654, 0.1164, 0.7078], ["O", 0.2687, 0.6173, 0.9676], ["Sr", 0.8641, 0.8633, 0.9349], ["Sr", 0.4688, 0.7521, 0.9384], ["Nd", 0.9514, 0.1568, 0.8763], ["O", 0.336, 0.6708, 0.5957], ["O", 0.768, 0.094, 0.6592], ["O", 0.8863, 0.8419, 0.6587], ["Nd", 0.8462, 0.7257, 0.8123], ["Sr", 0.1286, 0.2457, 0.9436], ["O", 0.4992, 0.5071, 0.5986], ["Sr", 0.7109, 0.1691, 0.9346], ["Sr", 0.5531, 0.058, 0.8689], ["O", 0.7125, 0.9801, 0.9019], ["Nd", 0.7302, 0.0228, 0.8112], ["O", 0.1159, 0.0755, 0.906], ["O", 0.3285, 0.1906, 0.9653], ["O", 0.015, 0.4759, 0.595], ["O", 0.0206, 0.0175, 0.9677], ["Sr", 0.8885, 0.0088, 0.7472], ["O", 0.8927, 0.9437, 0.8453], ["Nd", 0.0382, 0.7101, 0.7531], ["O", 0.17, 0.3007, 0.8547], ["Sr", 0.3652, 0.3329, 0.6962], ["O", 0.8851, 0.197, 0.967], ["Sr", 0.0076, 0.6363, 0.6267], ["Sr", 0.776, 0.1524, 0.6106], ["O", 0.7967, 0.6701, 0.8995], ["O", 0.0867, 0.8665, 0.7918], ["O", 0.9564, 0.6298, 0.8423], ["Sr", 0.377, 0.8612, 0.6258], ["O", 0.4954, 0.9943, 0.963], ["Sr", 0.7478, 0.4676, 0.868], ["O", 0.4395, 0.6045, 0.8976], ["Nd", 0.245, 0.4574, 0.6219], ["O", 0.6711, 0.8875, 0.5937], ["O", 0.2553, 0.2721, 0.6498], ["O", 0.5322, 0.0422, 0.7905], ["O", 0.1685, 0.8406, 0.5965], ["O", 0.2381, 0.6045, 0.8346], ["Sr", 0.9966, 0.4423, 0.8178], ["O", 0.52, 0.0313, 0.5947], ["Sr", 0.6206, 0.4725, 0.9345], ["Sr", 0.2913, 0.8511, 0.8183], ["O", 0.1573, 0.8217, 0.9668], ["O", 0.7526, 0.533, 0.7798], ["O", 0.4639, 0.8125, 0.6705], ["O", 0.4838, 0.5191, 0.9661], ["Sr", 0.4231, 0.5543, 0.8159], ["O", 0.6867, 0.3394, 0.9652], ["O", 0.5623, 0.2564, 0.8997], ["O", 0.1195, 0.2791, 0.5933], ["O", 0.7284, 0.839, 0.7849], ["Sr", 0.1363, 0.1209, 0.8126], ["O", 0.5544, 0.8653, 0.8418], ["O", 0.8761, 0.7878, 0.7292], ["O", 0.6796, 0.8441, 0.9658], ["Nd", 0.5485, 0.2879, 0.7785], ["Sr", 0.4673, 0.8527, 0.7551], ["Nd", 0.7399, 0.4599, 0.7025], ["O", 0.9922, 0.6334, 0.7012], ["Nd", 0.2202, 0.5531, 0.8799], ["O", 0.3014, 0.016, 0.8538], ["Sr", 0.065, 0.8352, 0.8757], ["Nd", 0.1839, 0.4128, 0.7582], ["O", 0.8001, 0.22, 0.8474], ["Sr", 0.7311, 0.7474, 0.6181], ["Nd", 0.6555, 0.7625, 0.8726]]}, "structure_after_r2scan": {"lattice_angstrom": [[9.228, 5.328, 0.0], [-9.228, 5.328, 0.0], [0.0, 0.0, 48.852]], "sites_fractional": [["Si", 0.0035, 0.4982, 0.5622], ["Si", 0.1655, 0.8337, 0.5625], ["Si", 0.9948, 0.9942, 0.5611], ["Si", 0.1624, 0.3223, 0.5612], ["Si", 0.3316, 0.6669, 0.5625], ["Si", 0.336, 0.1658, 0.5611], ["Si", 0.4983, 0.5024, 0.5639], ["Si", 0.664, 0.8454, 0.5612], ["Si", 0.4981, 0.0002, 0.5618], ["Si", 0.674, 0.3359, 0.5628], ["Si", 0.8354, 0.6639, 0.5619], ["Si", 0.8356, 0.1673, 0.5506], ["C", 0.1665, 0.6671, 0.5489], ["C", 0.3333, 0.9994, 0.5483], ["C", 0.1657, 0.1604, 0.5481], ["C", 0.3299, 0.4968, 0.5497], ["C", 0.4956, 0.8333, 0.548], ["C", 0.5042, 0.3366, 0.5499], ["C", 0.6667, 0.6712, 0.5505], ["C", 0.8343, 0.0001, 0.5463], ["C", 0.6669, 0.1665, 0.5479], ["C", 0.8364, 0.4989, 0.5485], ["C", 0.9989, 0.8311, 0.5483], ["C", 0.0029, 0.3336, 0.5471], ["Si", 0.1664, 0.6674, 0.5103], ["Si", 0.3326, 0.9988, 0.5099], ["Si", 0.167, 0.1651, 0.5097], ["Si", 0.3332, 0.4993, 0.5105], ["Si", 0.498, 0.8325, 0.5098], ["Si", 0.5013, 0.335, 0.5106], ["Si", 0.666, 0.6671, 0.5108], ["Si", 0.8337, 0.9988, 0.508], ["Si", 0.6654, 0.1666, 0.5087], ["Si", 0.834, 0.5004, 0.5101], ["Si", 0.0005, 0.8329, 0.51], ["Si", 0.0016, 0.3347, 0.5083], ["C", 0.1667, 0.5, 0.4966], ["C", 0.3333, 0.8333, 0.4966], ["C", 0.1667, 1.0, 0.4966], ["C", 0.3333, 0.3333, 0.4966], ["C", 0.5, 0.6667, 0.4966], ["C", 0.5, 0.1667, 0.4966], ["C", 0.6667, 0.5, 0.4966], ["C", 0.8333, 0.8333, 0.4966], ["C", 0.6667, 1.0, 0.4966], ["C", 0.8333, 0.3333, 0.4966], ["C", 0.0, 0.6667, 0.4966], ["C", 0.0, 0.1667, 0.4966], ["Si", 0.1667, 0.5, 0.4579], ["Si", 0.3333, 0.8333, 0.4579], ["Si", 0.1667, 1.0, 0.4579], ["Si", 0.3333, 0.3333, 0.4579], ["Si", 0.5, 0.6667, 0.4579], ["Si", 0.5, 0.1667, 0.4579], ["Si", 0.6667, 0.5, 0.4579], ["Si", 0.8333, 0.8333, 0.4579], ["Si", 0.6667, 1.0, 0.4579], ["Si", 0.8333, 0.3333, 0.4579], ["Si", 0.0, 0.6667, 0.4579], ["Si", 0.0, 0.1667, 0.4579], ["C", 0.1667, 0.6667, 0.445], ["C", 0.3333, 0.0, 0.445], ["C", 0.1667, 0.1667, 0.445], ["C", 0.3333, 0.5, 0.445], ["C", 0.5, 0.8333, 0.445], ["C", 0.5, 0.3333, 0.445], ["C", 0.6667, 0.6667, 0.445], ["C", 0.8333, 0.0, 0.445], ["C", 0.6667, 0.1667, 0.445], ["C", 0.8333, 0.5, 0.445], ["C", 0.0, 0.8333, 0.445], ["C", 0.0, 0.3333, 0.445], ["Si", 0.1667, 0.6667, 0.4063], ["Si", 0.3333, 0.0, 0.4063], ["Si", 0.1667, 0.1667, 0.4063], ["Si", 0.3333, 0.5, 0.4063], ["Si", 0.5, 0.8333, 0.4063], ["Si", 0.5, 0.3333, 0.4063], ["Si", 0.6667, 0.6667, 0.4063], ["Si", 0.8333, 0.0, 0.4063], ["Si", 0.6667, 0.1667, 0.4063], ["Si", 0.8333, 0.5, 0.4063], ["Si", 0.0, 0.8333, 0.4063], ["Si", 0.0, 0.3333, 0.4063], ["C", 1.0, 0.5, 0.3936], ["C", 0.1667, 0.8333, 0.3936], ["C", 0.0, 0.0, 0.3936], ["C", 0.1667, 0.3333, 0.3936], ["C", 0.3333, 0.6667, 0.3936], ["C", 0.3333, 0.1667, 0.3936], ["C", 0.5, 0.5, 0.3936], ["C", 0.6667, 0.8333, 0.3936], ["C", 0.5, 1.0, 0.3936], ["C", 0.6667, 0.3333, 0.3936], ["C", 0.8333, 0.6667, 0.3936], ["C", 0.8333, 0.1667, 0.3936], ["Si", 1.0, 0.5, 0.3548], ["Si", 0.1667, 0.8333, 0.3548], ["Si", 0.0, 0.0, 0.3548], ["Si", 0.1667, 0.3333, 0.3548], ["Si", 0.3333, 0.6667, 0.3548], ["Si", 0.3333, 0.1667, 0.3548], ["Si", 0.5, 0.5, 0.3548], ["Si", 0.6667, 0.8333, 0.3548], ["Si", 0.5, 1.0, 0.3548], ["Si", 0.6667, 0.3333, 0.3548], ["Si", 0.8333, 0.6667, 0.3548], ["Si", 0.8333, 0.1667, 0.3548], ["C", 0.1667, 0.6667, 0.3419], ["C", 0.3333, 0.0, 0.3419], ["C", 0.1667, 0.1667, 0.3419], ["C", 0.3333, 0.5, 0.3419], ["C", 0.5, 0.8333, 0.3419], ["C", 0.5, 0.3333, 0.3419], ["C", 0.6667, 0.6667, 0.3419], ["C", 0.8333, 0.0, 0.3419], ["C", 0.6667, 0.1667, 0.3419], ["C", 0.8333, 0.5, 0.3419], ["C", 0.0, 0.8333, 0.3419], ["C", 0.0, 0.3333, 0.3419], ["H", 0.1667, 0.6667, 0.32], ["H", 0.3333, 0.0, 0.32], ["H", 0.1667, 0.1667, 0.32], ["H", 0.3333, 0.5, 0.32], ["H", 0.5, 0.8333, 0.32], ["H", 0.5, 0.3333, 0.32], ["H", 0.6667, 0.6667, 0.32], ["H", 0.8333, 0.0, 0.32], ["H", 0.6667, 0.1667, 0.32], ["H", 0.8333, 0.5, 0.32], ["H", 0.0, 0.8333, 0.32], ["H", 0.0, 0.3333, 0.32], ["Si", 0.9995, 0.5024, 0.0096], ["Si", 0.1636, 0.8366, 0.9993], ["Si", 0.9991, 0.9993, 0.9994], ["Si", 0.1698, 0.3355, 0.0092], ["Si", 0.3181, 0.6559, 0.9992], ["Si", 0.3371, 0.1744, 0.9971], ["Si", 0.5011, 0.5061, 0.9983], ["Si", 0.6691, 0.8359, 0.9984], ["Si", 0.4971, 0.9965, 0.9964], ["Si", 0.6695, 0.3306, 0.9976], ["Si", 0.833, 0.6683, 0.9978], ["Si", 0.8401, 0.1681, 0.9987], ["C", 0.1647, 0.6705, 0.0143], ["C", 0.3341, 0.0039, 0.011], ["C", 0.1677, 0.1674, 0.0128], ["C", 0.3347, 0.5017, 0.014], ["C", 0.4936, 0.8277, 0.0104], ["C", 0.504, 0.3375, 0.011], ["C", 0.6681, 0.6689, 0.0121], ["C", 0.8347, 0.002, 0.0128], ["C", 0.6677, 0.1635, 0.0109], ["C", 0.8312, 0.4995, 0.0126], ["C", 0.998, 0.8333, 0.0127], ["C", 0.0013, 0.3353, 0.0145], ["Si", 0.1673, 0.6689, 0.0528], ["Si", 0.3342, 0.0015, 0.0502], ["Si", 0.1674, 0.1659, 0.0521], ["Si", 0.3353, 0.5012, 0.0526], ["Si", 0.4988, 0.8324, 0.05], ["Si", 0.5011, 0.3336, 0.0502], ["Si", 0.6676, 0.6674, 0.0506], ["Si", 0.8323, 0.9991, 0.051], ["Si", 0.6654, 0.1644, 0.0502], ["Si", 0.8318, 0.5003, 0.0521], ["Si", 0.9986, 0.8332, 0.051], ["Si", 0.9992, 0.3325, 0.0537], ["C", 0.1667, 0.5, 0.0643], ["C", 0.3333, 0.8333, 0.0643], ["C", 0.1667, 1.0, 0.0643], ["C", 0.3333, 0.3333, 0.0643], ["C", 0.5, 0.6667, 0.0643], ["C", 0.5, 0.1667, 0.0643], ["C", 0.6667, 0.5, 0.0643], ["C", 0.8333, 0.8333, 0.0643], ["C", 0.6667, 1.0, 0.0643], ["C", 0.8333, 0.3333, 0.0643], ["C", 0.0, 0.6667, 0.0643], ["C", 0.0, 0.1667, 0.0643], ["Si", 0.1667, 0.5, 0.1031], ["Si", 0.3333, 0.8333, 0.1031], ["Si", 0.1667, 1.0, 0.1031], ["Si", 0.3333, 0.3333, 0.1031], ["Si", 0.5, 0.6667, 0.1031], ["Si", 0.5, 0.1667, 0.1031], ["Si", 0.6667, 0.5, 0.1031], ["Si", 0.8333, 0.8333, 0.1031], ["Si", 0.6667, 1.0, 0.1031], ["Si", 0.8333, 0.3333, 0.1031], ["Si", 0.0, 0.6667, 0.1031], ["Si", 0.0, 0.1667, 0.1031], ["C", 0.1667, 0.6667, 0.116], ["C", 0.3333, 0.0, 0.116], ["C", 0.1667, 0.1667, 0.116], ["C", 0.3333, 0.5, 0.116], ["C", 0.5, 0.8333, 0.116], ["C", 0.5, 0.3333, 0.116], ["C", 0.6667, 0.6667, 0.116], ["C", 0.8333, 0.0, 0.116], ["C", 0.6667, 0.1667, 0.116], ["C", 0.8333, 0.5, 0.116], ["C", 0.0, 0.8333, 0.116], ["C", 0.0, 0.3333, 0.116], ["Si", 0.1667, 0.6667, 0.1546], ["Si", 0.3333, 0.0, 0.1546], ["Si", 0.1667, 0.1667, 0.1546], ["Si", 0.3333, 0.5, 0.1546], ["Si", 0.5, 0.8333, 0.1546], ["Si", 0.5, 0.3333, 0.1546], ["Si", 0.6667, 0.6667, 0.1546], ["Si", 0.8333, 0.0, 0.1546], ["Si", 0.6667, 0.1667, 0.1546], ["Si", 0.8333, 0.5, 0.1546], ["Si", 0.0, 0.8333, 0.1546], ["Si", 0.0, 0.3333, 0.1546], ["C", 1.0, 0.5, 0.1674], ["C", 0.1667, 0.8333, 0.1674], ["C", 0.0, 0.0, 0.1674], ["C", 0.1667, 0.3333, 0.1674], ["C", 0.3333, 0.6667, 0.1674], ["C", 0.3333, 0.1667, 0.1674], ["C", 0.5, 0.5, 0.1674], ["C", 0.6667, 0.8333, 0.1674], ["C", 0.5, 1.0, 0.1674], ["C", 0.6667, 0.3333, 0.1674], ["C", 0.8333, 0.6667, 0.1674], ["C", 0.8333, 0.1667, 0.1674], ["Si", 1.0, 0.5, 0.2062], ["Si", 0.1667, 0.8333, 0.2062], ["Si", 0.0, 0.0, 0.2062], ["Si", 0.1667, 0.3333, 0.2062], ["Si", 0.3333, 0.6667, 0.2062], ["Si", 0.3333, 0.1667, 0.2062], ["Si", 0.5, 0.5, 0.2062], ["Si", 0.6667, 0.8333, 0.2062], ["Si", 0.5, 1.0, 0.2062], ["Si", 0.6667, 0.3333, 0.2062], ["Si", 0.8333, 0.6667, 0.2062], ["Si", 0.8333, 0.1667, 0.2062], ["C", 0.1667, 0.6667, 0.2191], ["C", 0.3333, 0.0, 0.2191], ["C", 0.1667, 0.1667, 0.2191], ["C", 0.3333, 0.5, 0.2191], ["C", 0.5, 0.8333, 0.2191], ["C", 0.5, 0.3333, 0.2191], ["C", 0.6667, 0.6667, 0.2191], ["C", 0.8333, 0.0, 0.2191], ["C", 0.6667, 0.1667, 0.2191], ["C", 0.8333, 0.5, 0.2191], ["C", 0.0, 0.8333, 0.2191], ["C", 0.0, 0.3333, 0.2191], ["H", 0.1667, 0.6667, 0.241], ["H", 0.3333, 0.0, 0.241], ["H", 0.1667, 0.1667, 0.241], ["H", 0.3333, 0.5, 0.241], ["H", 0.5, 0.8333, 0.241], ["H", 0.5, 0.3333, 0.241], ["H", 0.6667, 0.6667, 0.241], ["H", 0.8333, 0.0, 0.241], ["H", 0.6667, 0.1667, 0.241], ["H", 0.8333, 0.5, 0.241], ["H", 0.0, 0.8333, 0.241], ["H", 0.0, 0.3333, 0.241], ["O", 0.6069, 0.5673, 0.8421], ["O", 0.9806, 0.1494, 0.7793], ["Nd", 0.5877, 0.7635, 0.6848], ["O", 0.373, 0.2697, 0.7946], ["Sr", 0.2909, 0.9963, 0.9345], ["O", 0.0125, 0.4801, 0.7735], ["O", 0.8336, 0.6545, 0.9649], ["O", 0.3537, 0.5562, 0.7712], ["O", 0.5653, 0.2951, 0.6731], ["O", 0.6902, 0.3261, 0.5957], ["O", 0.5432, 0.2832, 0.7323], ["O", 0.5413, 0.552, 0.7047], ["O", 0.1661, 0.9008, 0.6538], ["O", 0.6112, 0.9124, 0.7207], ["Nd", 0.9926, 0.8465, 0.6875], ["O", 0.0597, 0.4221, 0.6537], ["O", 0.2027, 0.7432, 0.7298], ["O", 0.8159, 0.3027, 0.7076], ["Nd", 0.1623, 0.6017, 0.6899], ["O", 0.8367, 0.6521, 0.595], ["Nd", 0.1542, 0.0595, 0.6225], ["O", 0.3392, 0.1645, 0.5945], ["O", 0.0288, 0.3329, 0.9049], ["Sr", 0.5169, 0.3305, 0.6253], ["O", 0.9666, 0.9798, 0.5941], ["Sr", 0.3174, 0.1966, 0.8747], ["Nd", 0.5989, 0.125, 0.6985], ["Sr", 0.5858, 0.5831, 0.7548], ["O", 0.1532, 0.4025, 0.7106], ["O", 0.1632, 0.7135, 0.9064], ["Sr", 0.0334, 0.5901, 0.9452], ["Nd", 0.954, 0.2292, 0.6831], ["O", 0.0205, 0.0705, 0.7031], ["O", 0.2615, 0.6103, 0.9679], ["Sr", 0.8572, 0.8575, 0.9336], ["Sr", 0.4665, 0.7366, 0.9397], ["Nd", 0.9498, 0.1363, 0.8724], ["O", 0.3342, 0.671, 0.5959], ["O", 0.711, 0.0749, 0.6634], ["O", 0.7889, 0.7815, 0.6641], ["Nd", 0.8167, 0.7017, 0.8136], ["Sr", 0.1217, 0.2335, 0.9417], ["O", 0.4948, 0.5082, 0.5978], ["Sr", 0.7086, 0.1562, 0.9345], ["Sr", 0.5642, 0.0548, 0.869], ["O", 0.7127, 0.9713, 0.9], ["Nd", 0.7219, 0.997, 0.8097], ["O", 0.1011, 0.0554, 0.9047], ["O", 0.3299, 0.1899, 0.9643], ["O", 0.0154, 0.4787, 0.5947], ["O", 0.0164, 0.0116, 0.967], ["Sr", 0.8562, 0.9596, 0.7439], ["O", 0.8655, 0.9165, 0.8428], ["Nd", 0.0022, 0.6734, 0.7574], ["O", 0.1641, 0.2551, 0.8481], ["Sr", 0.3378, 0.305, 0.6951], ["O", 0.8894, 0.2022, 0.967], ["Sr", 0.9848, 0.6214, 0.6267], ["Sr", 0.7524, 0.1443, 0.6133], ["O", 0.7721, 0.6603, 0.8996], ["O", 0.0616, 0.8251, 0.7935], ["O", 0.9235, 0.6086, 0.8443], ["Sr", 0.3569, 0.8603, 0.6263], ["O", 0.4934, 0.9908, 0.9628], ["Sr", 0.716, 0.4611, 0.8695], ["O", 0.4248, 0.6048, 0.8974], ["Nd", 0.2437, 0.4649, 0.6244], ["O", 0.675, 0.8947, 0.593], ["O", 0.2733, 0.2822, 0.6473], ["O", 0.5331, 0.021, 0.788], ["O", 0.1642, 0.8401, 0.596], ["O", 0.2136, 0.5795, 0.8378], ["Sr", 0.9692, 0.4342, 0.8211], ["O", 0.5116, 0.0222, 0.5946], ["Sr", 0.6082, 0.4573, 0.9351], ["Sr", 0.3035, 0.829, 0.8217], ["O", 0.1563, 0.8187, 0.9667], ["O", 0.7357, 0.5083, 0.7822], ["O", 0.3713, 0.6938, 0.6623], ["O", 0.484, 0.5227, 0.966], ["Sr", 0.368, 0.4767, 0.8191], ["O", 0.6918, 0.3374, 0.9648], ["O", 0.5505, 0.2425, 0.9002], ["O", 0.1385, 0.2896, 0.5938], ["O", 0.7091, 0.8083, 0.7831], ["Sr", 0.1284, 0.0835, 0.8078], ["O", 0.5425, 0.8595, 0.8411], ["O", 0.8546, 0.7219, 0.7287], ["O", 0.6811, 0.848, 0.9656], ["Nd", 0.5586, 0.2575, 0.7773], ["Sr", 0.4267, 0.8078, 0.7554], ["Nd", 0.7252, 0.4767, 0.7012], ["O", 0.9503, 0.6071, 0.6798], ["Nd", 0.2014, 0.5458, 0.8831], ["O", 0.2978, 0.984, 0.8564], ["Sr", 0.0473, 0.8127, 0.8755], ["Nd", 0.1305, 0.3785, 0.7572], ["O", 0.8, 0.1921, 0.8441], ["Sr", 0.7065, 0.7355, 0.6175], ["Nd", 0.6339, 0.7524, 0.8713]]}, "definitions": "The barrier for holes is the channel's valence edge less the insulator's, and that for electrons is the insulator's conduction edge less the channel's. By our own rule, the glass's valence edge passes over one filled level for every 20 anions, which in oxides usually puts it 0.2 to 0.7 eV under the highest, and with nitrogen can put it further. Its conduction edge passes over up to as many empty levels that are spread over fewer than ten atoms.", "run_times": ["r²SCAN and HSE06 on the channel's crystal in our DFT code (8 atoms): 8 s on 16 vCPUs (Intel Xeon).", "melt, quench and vibrations of the glass with PET-MAD, 6 runs (99 atoms): 884 to 2,202 s each on 4 vCPUs (AMD EPYC, Intel Xeon).", "r²SCAN relaxation of the glass in our DFT code, 6 runs (99 atoms): 214 to 809 s each on 16 vCPUs (Intel Xeon).", "levels of the glass in our DFT code, once with HSE06 and twice with dielectric-dependent PBE0, 6 runs (99 atoms): 488 to 897 s each on 16 vCPUs (Intel Xeon).", "melt and quench of the insulator on the channel with PET-MAD, 10 runs (268 atoms): 510 to 2,412 s each on 16 vCPUs (AMD EPYC, Intel Xeon).", "r²SCAN relaxation of the stack in our DFT code, 10 runs (364 atoms): 278 to 794 s each on 16 vCPUs (Intel Xeon)."]}